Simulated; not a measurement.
{"defect": "interstitial H", "place": "5.1 Å into the GaN from interface 2, the N face, (000-1), of GaN under Al₂SiO₅", "stack": "Al₂SiO₅ on GaN(0001)", "series": ["interstitial H in a stack of Al₂SiO₅ on GaN(0001), by its depth at interface 1, the Ga face, (0001), of GaN under Al₂SiO₅"], "model": "The clean cell has 275 atoms and is 11.5 × 11.5 Å in the plane. It repeats 13 Å of GaN and 11 Å of amorphous Al₂SiO₅, with no vacuum. The cell is a periodic stack of 13 Å of GaN(0001), at its own r²SCAN lattice in the plane, and 11 Å of amorphous Al₂SiO₅, of about 2.8 g/cm³. The channel's two faces have 14 Ga–O, 7 N–Al, 5 N–Si, 3 N–H and 1 Ga–H bonds. The film has just enough oxygen to close every shell. The learned potentials NEP89 and PET-MAD melted the film and cooled it over about 110 ps, with restraints that kept the faces' chosen bonds, the layers and a small dipole, and kept it from crystallising. It was chosen from several such quenches for a clean gap and a weak field in the channel, in r²SCAN. r²SCAN made and undid 12 defects in it, to let it settle, and relaxed its atoms and its period. A real interface has many local structures, and this is only one model.", "method": "Plane-wave PAW DFT in our DFT code, with waves that fade out about a cutoff of 510 eV and end at 561, the one k-point (¼, ¼, ¼) and 0.01 eV of Gaussian smearing. The meta-GGA r²SCAN and the screened hybrid HSE06 each relaxed all the atoms, at a fixed lattice. The learned potential PET-MAD, which knows no charge, relaxed 70 starts near this site and proposed 32 forms. Rough neutral single points, and then the relaxed states' orbitals, suggested which charges could be stable with the Fermi level between about -0.3 and 3.5 eV on HSE06's scale below. No charge past ±4 was tried, nor past ±2 in a cell that differs from the clean one only by an O atom or an added H. r²SCAN relaxed the likeliest forms, and some that were built by rule, with the charge +1, 0 or −1. In each charge that it held, it also relaxed any new form among the lowest two that another learned potential found from those forms and 32 or more distortions. That search had two rounds, whose starts and forms are counted together, repeats included. The second had more and other distortions, and handed up to twice as many forms to r²SCAN. HSE06 relaxed the lowest of them and further starts, with the charge +1, 0 or −1. Each charge's lowest state was then solved again, in every functional, with a free spin and a search for lower electronic states. A charge counts only if it stays at the defect. Its periodic images are removed by this study's own solution of Komsa and Pasquarello's model, with a Gaussian charge and a fitted dipole between layers of calculated permittivity, lined up at the far atoms. As a check, HSE06 relaxed each state again in a cell of twice the area, without that search. A layer's band edges are calculated apart, in the same functional on a k-mesh, and lined up by the potential at its inner atoms. They are the bulk material's, and lack a thin layer's confinement, though a monolayer's are those of the lone sheet. A crystal's have r²SCAN's shift from spin–orbit coupling, which nothing else has, and a glass's lie in the tails of its bands. No energy has vibrations or temperature.", "known_errors": "Against 10 measured levels of dangling bonds at Si and SiC under SiO₂, HSE06 was 0.58 eV off on average (28% of the gap). That failed our check, as it did no better between like cases than predicting no change. On Si its +1/0 levels were on average 0.31 eV too low (28%), and its 0/−1 levels 0.13 eV too high (12%). On SiC those of a C adatom over a second-layer C, which may not be the measured centre, were 2.01 eV too high (62%). On the hollow site, which was tried afterwards, its +1/0 level was 0.43 eV too low (13%), and its 0/−1 level 0.92 eV too high (28%). Against 46 measured levels of main-group defects in bulk crystals, placed in the middle of such stacks' channels, HSE06 gave a value for 43, and was 0.13 eV off on average (7% of the gap). That missed our marks, but beat predicting no change between like cases. Against 24 measured levels of transition metals placed likewise, HSE06 was 0.18 eV off on average (13% of the gap). That passed our check. Against 9 measured levels in insulators, which are less surely assigned, HSE06 gave a value for 7, and was 0.54 eV off on average (8% of the insulator's calculated gap), mostly too low. That missed our marks, but beat predicting no change between like cases. Against 36 measured valence offsets at insulators, HSE06 was 0.73 eV off on average (36% of their size), mostly too low. That missed our marks, but beat predicting no change between like cases. HSE06's isotropic hyperfine couplings were a median of 22% from 9 measured ones. That missed our marks, but beat predicting no change between like cases. A 4×4 k-mesh moved r²SCAN's formation energies of seven defects by up to 0.03 eV (about 1%) in a stack on Si that is 12 Å wide, and a Si vacancy's by 0.18 eV (about 5%) in one of 11 Å. The search for forms had one round unless the method says two, and it can miss a lower one, above all in a glass. After one round, a harder search put some charge over 0.1 eV lower in r²SCAN in 18 of 70 random defects, by 0.55 eV on average (19% of those formation energies) and up to 1.3. After two, a third round did so in 8 of 50 others, by 0.47 eV on average (23% of those formation energies) and up to 1.0. A state with fewer than two unpaired electrons had our DFT code's light search for lower electronic states, and its standard one lowered none of 180 such states. In 139 defects, VASP's r²SCAN levels on the same structures differed by 0.02 eV on average (0.8% of the first layer's HSE06 gap).", "notes": ["At a level outside the gap of GaN, one of the two charges would in time give its carrier to those bands. It stays at the defect here, since this thin cell's gap is wider or its own atoms hold it."], "conventions": "Edges, levels and orbitals count from each functional's own valence edge of GaN, where that layer comes nearest to the defect. A formation energy has the Fermi level there, and exchanges atoms with H₂ molecules. Atoms keep their numbers in the clean stack. The near atoms' places count from the defect's centre, with z across the layers. Each is at its periodic image nearest that, so a bond may cross the cell's edge. An IAO charge is an atom's charge in our DFT code's intrinsic atomic orbitals. A distortion includes any shift of whole layers against each other, which so small a cell can exaggerate.", "band_edges_eV": {"HSE06": {"GaN": {"valence": 0.0, "conduction": 3.21}, "amorphous Al₂SiO₅": {"valence": -0.95, "conduction": 4.77}}, "HISS": {"GaN": {"valence": 0.0, "conduction": 4.06}, "amorphous Al₂SiO₅": {"valence": -1.18, "conduction": 5.58}}, "TASK": {"GaN": {"valence": 0.0, "conduction": 3.11}, "amorphous Al₂SiO₅": {"valence": -0.77, "conduction": 5.75}}, "r²SCAN": {"GaN": {"valence": 0.0, "conduction": 2.36}, "amorphous Al₂SiO₅": {"valence": -0.69, "conduction": 3.92}}, "G₀W₀ from HSE06, in the bulk crystal, on HSE06's scale, with no like correction to the defect's levels": {"known_error": "G₀W₀'s edges aren't shown to be better than the hybrids'. It has no vertex terms or vibrations, its gap of Si is 1.41 eV, or 26% over the 1.12 measured at room temperature, and a start from r²SCAN made seven crystals' gaps 6 to 15% narrower.", "GaN": {"valence": -0.8, "conduction": 3.11}}}, "lowest held charges as the Fermi level rises through the gap of GaN": {"HSE06": ["+1", "−1"], "HISS": ["+1", "−1"], "TASK": ["+1", "−1"], "r²SCAN": ["+1", "−1"]}, "charge_transition_levels": [{"charges": "+1/0", "eV": {"HSE06": 3.64, "HISS": 4.15, "TASK": 3.3, "r²SCAN": 2.97}, "against GaN": {"over the conduction edge": ["HSE06", "HISS", "TASK", "r²SCAN"]}, "in_HSE06": {"both_charges_can_be_the_lowest": false, "mass_weighted_distortion_angstrom_root_u": 7.0, "note": "The two charges differ in their bonds, so the distortion and any relaxation energy include that rebonding, which may have a barrier.", "from the edges of GaN, eV": {"over_valence": 3.64, "under_conduction": -0.43}, "from the edges of amorphous Al₂SiO₅, eV": {"over_valence": 4.59, "under_conduction": 1.13}, "at the fixed atoms of charge 0": {"vertical_level_eV": -0.03, "relaxation_energy_eV": 3.67}, "eV in a cell of twice the area": 3.61}}, {"charges": "+1/−1", "eV": {"HSE06": 2.77, "HISS": 3.22, "TASK": 2.32, "r²SCAN": 2.17}, "against GaN": {"in the gap": ["HSE06", "HISS", "TASK", "r²SCAN"]}, "in_HSE06": {"both_charges_can_be_the_lowest": true, "mass_weighted_distortion_angstrom_root_u": 7.8, "note": "The two charges differ in their bonds, so the distortion and any relaxation energy include that rebonding, which may have a barrier.", "from the edges of GaN, eV": {"over_valence": 2.77, "under_conduction": 0.44}, "from the edges of amorphous Al₂SiO₅, eV": {"over_valence": 3.72, "under_conduction": 2.0}, "eV in a cell of twice the area": 2.75}}, {"charges": "0/−1", "eV": {"HSE06": 1.9, "HISS": 2.29, "TASK": 1.35, "r²SCAN": 1.37}, "against GaN": {"in the gap": ["HSE06", "HISS", "TASK", "r²SCAN"]}, "in_HSE06": {"both_charges_can_be_the_lowest": false, "mass_weighted_distortion_angstrom_root_u": 2.2, "from the edges of GaN, eV": {"over_valence": 1.9, "under_conduction": 1.31}, "from the edges of amorphous Al₂SiO₅, eV": {"over_valence": 2.85, "under_conduction": 2.87}, "at the fixed atoms of charge 0": {"vertical_level_eV": 3.01, "relaxation_energy_eV": 1.11}, "at the fixed atoms of charge −1": {"vertical_level_eV": 1.01, "relaxation_energy_eV": 0.89}, "eV in a cell of twice the area": 1.9}}], "U = E(q+1) + E(q−1) − 2E(q), in eV, by q": {"0": {"HSE06": -1.74, "HISS": -1.86, "TASK": -1.95, "r²SCAN": -1.59}}, "charge_states": [{"charge": "+1", "formation_energy_eV": {"HSE06": -0.64, "HISS": -1.02, "r²SCAN": -0.06}, "in_HSE06": {"net_spin_moment_mu_B": 0, "atoms": [{"atom": "H276", "bonds_angstrom": {"N70": 1.006, "Ga55": 1.946}, "bond_angles_degrees": [164.9], "iao_charge": 0.24}, {"atom": "Ga55", "bonds_angstrom": {"N40": 1.869, "N39": 1.88, "N43": 1.887, "H276": 1.946}, "bond_angles_degrees": [80.8, 94.4, 94.5, 119.2, 119.3, 121.5], "iao_charge": 0.86, "iao_charge_in_the_clean_stack": 0.85}, {"atom": "N70", "bonds_angstrom": {"H276": 1.006, "Ga85": 1.954, "Ga84": 1.954, "Ga88": 1.959}, "bond_angles_degrees": [96.4, 106.9, 108.0, 113.7, 114.8, 115.0], "iao_charge": -0.79, "iao_charge_in_the_clean_stack": -0.85}], "new_bonds_angstrom": {"Ga55–H276": 1.95, "N70–H276": 1.01}, "broken_bonds_angstrom": {"Ga55–N70": 2.93}, "largest_move_of_a_host_atom_angstrom": {"within 5 Å": 0.72, "beyond": 0.11}, "included_correction_for_periodic_images_eV": 0.09, "near_atoms_angstrom": {"H276": [-1.09, 1.3, 0.28], "Ga60": [-0.4, -1.78, -0.89], "Ga46": [1.81, 0.5, -0.86], "N75": [-0.39, -1.77, 1.05], "N61": [1.82, 0.5, 1.08], "N70": [-1.24, 1.28, 1.27], "N31": [1.37, -1.28, -1.49], "N43": [0.5, 1.78, -1.57], "Ga55": [-1.32, 1.26, -1.66], "Ga84": [-1.72, -0.56, 1.74], "N39": [-1.74, -0.57, -1.72], "Ga76": [1.38, -1.28, 1.73], "Ga88": [0.58, 1.81, 1.77], "N66": [-3.46, -1.01, 1.01], "Ga51": [-3.49, -1.02, -0.95], "Ga58": [0.94, 3.57, -0.9], "N73": [0.95, 3.56, 1.05], "N40": [-2.64, 2.58, -1.68], "Ga85": [-2.63, 2.58, 1.7]}}, "change of HSE06's formation energy in a cell of twice the area, eV": 0.03, "higher_forms_without_the_electronic_search": {"HSE06": [{"eV_higher": 0.15, "net_spin_moment_mu_B": 0, "new_bonds_angstrom": {"N70–H276": 1.03}}], "r²SCAN": [{"eV_higher": 0.07, "net_spin_moment_mu_B": 0, "new_bonds_angstrom": {"Ga46–H276": 1.93, "N61–H276": 1.01}, "broken_bonds_angstrom": {"Ga46–N61": 2.91}}, {"eV_higher": 0.16, "net_spin_moment_mu_B": 0, "new_bonds_angstrom": {"N70–H276": 1.03}}, {"eV_higher": 0.2, "net_spin_moment_mu_B": 0, "new_bonds_angstrom": {"N75–H276": 1.03}}]}}, {"charge": "0", "formation_energy_eV": {"HSE06": 3.0, "HISS": 3.13, "r²SCAN": 2.91}, "in_HSE06": {"net_spin_moment_mu_B": 1, "atoms": [{"atom": "H276", "bonds_angstrom": {}, "iao_charge": 0.05}], "largest_move_of_a_host_atom_angstrom": {"within 5 Å": 0.03, "beyond": 0.01}, "hirshfeld_spins": {"H276": 0.35, "N70": 0.08, "N75": 0.07, "N61": 0.05}, "hyperfine_couplings_MHz": [{"atom": "H276", "isotope": "H-1", "isotropic": 1176.8, "principal_values": [1174.8, 1176.7, 1179.1]}, {"atom": "Ga60", "isotope": "Ga-69", "isotropic": -99.4, "principal_values": [-104.8, -103.8, -89.6]}, {"atom": "Ga46", "isotope": "Ga-69", "isotropic": -75.0, "principal_values": [-78.7, -78.6, -67.7]}, {"atom": "N70", "isotope": "N-14", "isotropic": 20.4, "principal_values": [16.4, 16.4, 28.5]}], "localised_orbitals": [{"eV": 0.19, "spin": "up", "filling": 1.0, "share_on_the_near_atoms": 0.74, "largest_shares": {"H276": 0.32, "N70": 0.09, "N75": 0.09, "N61": 0.07}}, {"eV": 2.83, "spin": "down", "filling": 0.0, "share_on_the_near_atoms": 0.8, "largest_shares": {"H276": 0.43}}], "included_correction_for_periodic_images_eV": 0.0, "near_atoms_angstrom": {"H276": [0.0, 0.0, 0.0], "Ga60": [-0.4, -1.76, -0.89], "Ga55": [-1.28, 1.27, -0.95], "Ga46": [1.8, 0.5, -0.87], "N70": [-1.29, 1.28, 1.04], "N75": [-0.4, -1.8, 1.08], "N61": [1.83, 0.5, 1.1], "N43": [0.5, 1.81, -1.54], "N31": [1.39, -1.3, -1.5], "N39": [-1.75, -0.51, -1.66], "Ga84": [-1.72, -0.51, 1.69], "Ga88": [0.49, 1.79, 1.68], "Ga76": [1.38, -1.29, 1.72], "Ga51": [-3.49, -1.01, -0.95], "N66": [-3.48, -1.01, 1.02], "Ga58": [0.95, 3.58, -0.9], "N73": [0.95, 3.56, 1.05]}}, "change of HSE06's formation energy in a cell of twice the area, eV": 0.0}, {"charge": "−1", "formation_energy_eV": {"HSE06": 4.9, "HISS": 5.42, "r²SCAN": 4.28}, "in_HSE06": {"net_spin_moment_mu_B": 0, "atoms": [{"atom": "H276", "bonds_angstrom": {"Ga60": 1.778, "Ga55": 1.832, "Ga46": 1.867}, "bond_angles_degrees": [108.1, 108.5, 109.9], "iao_charge": -0.24}], "new_bonds_angstrom": {"Ga46–H276": 1.87, "Ga55–H276": 1.83, "Ga60–H276": 1.78}, "largest_move_of_a_host_atom_angstrom": {"within 5 Å": 0.13, "beyond": 0.04}, "localised_orbitals": [{"eV": 1.34, "spin": "both", "filling": 1.0, "share_on_the_near_atoms": 0.81, "largest_shares": {"H276": 0.35, "N39": 0.07, "N31": 0.07, "N43": 0.07}}], "included_correction_for_periodic_images_eV": 0.11, "near_atoms_angstrom": {"H276": [0.0, -0.01, -0.24], "Ga60": [-0.37, -1.64, -0.85], "Ga55": [-1.21, 1.19, -0.9], "Ga46": [1.7, 0.47, -0.84], "N70": [-1.31, 1.31, 1.08], "N75": [-0.4, -1.83, 1.13], "N61": [1.85, 0.5, 1.13], "Ga84": [-1.7, -0.5, 1.68], "Ga88": [0.48, 1.77, 1.67], "N43": [0.51, 1.87, -1.57], "N31": [1.44, -1.35, -1.54], "Ga76": [1.37, -1.29, 1.72], "N39": [-1.81, -0.52, -1.72], "N66": [-3.47, -1.01, 1.01], "Ga51": [-3.5, -1.01, -0.96], "Ga58": [0.95, 3.6, -0.91], "N73": [0.95, 3.56, 1.05]}}, "change of HSE06's formation energy in a cell of twice the area, eV": 0.0, "higher_forms_without_the_electronic_search": {"r²SCAN": [{"eV_higher": 0.05, "net_spin_moment_mu_B": 0, "new_bonds_angstrom": {"Ga51–H276": 1.82, "Ga57–H276": 1.88, "Ga60–H276": 1.77}}, {"eV_higher": 0.14, "net_spin_moment_mu_B": 0, "new_bonds_angstrom": {"Ga76–H276": 1.81, "Ga84–H276": 1.84, "Ga88–H276": 1.83}}, {"eV_higher": 0.2, "net_spin_moment_mu_B": 0, "new_bonds_angstrom": {"Ga46–H276": 1.85, "Ga47–H276": 1.84, "Ga50–H276": 1.78}}, {"eV_higher": 0.28, "net_spin_moment_mu_B": 0, "new_bonds_angstrom": {"Ga50–H276": 1.79, "Ga59–H276": 1.8, "Ga60–H276": 1.9}}]}}], "agreement_of_the_functionals": {"formation_energies_of_one_sign": "3 of 3"}, "run_times": ["r²SCAN relaxation in our DFT code, 23 runs (275 to 276 atoms): 118 to 699 s each on 16 vCPUs (AMD EPYC, AMD EPYC 9755, AMD EPYC 9R45, Intel Xeon, Intel Xeon 6975P-C, Intel Xeon Platinum 8259CL, Intel Xeon Platinum 8488C).", "search of the defect's forms with the learned potential PET-MAD, 2 runs (276 atoms): 418 to 590 s each on 16 vCPUs (AMD EPYC).", "r²SCAN single point with a search for lower states in our DFT code, 4 runs (275 to 276 atoms): 134 to 698 s each on 16 vCPUs (AMD EPYC, AMD EPYC 9755, Intel Xeon).", "r²SCAN rough single points on the proposed forms in our DFT code, 8 runs (276 atoms): 119 to 240 s each on 16 vCPUs (AMD EPYC, Intel Xeon).", "relaxations with a learned potential, and not DFT, 6 runs (276 atoms): 9 to 17 s each on one shared H100.", "HSE06 relaxation in our DFT code, 4 runs (275 to 276 atoms): 321 to 426 s each on 16 vCPUs (AMD EPYC).", "HSE06 single point with a search for lower states in our DFT code (275 atoms): 43 s on one H200.", "HSE06 relaxation in our DFT code (276 atoms): 739 s on 32 vCPUs (Intel Xeon).", "HSE06 single point with a search for lower states in our DFT code, 6 runs (276 atoms): 924 to 3,101 s each on 32 vCPUs (Intel Xeon).", "HISS single point with a search for lower states in our DFT code, 3 runs (276 atoms): 705 to 2,527 s each on 32 vCPUs (AMD EPYC, Intel Xeon).", "HISS single point with a search for lower states in our DFT code (275 atoms): 75 s on one H100.", "TASK single point with a search for lower states in our DFT code, 4 runs (275 to 276 atoms): 131 to 862 s each on 16 vCPUs (AMD EPYC, AMD EPYC 9755, Intel Xeon).", "HSE06 relaxation in our DFT code (550 atoms): 34 s on one H200.", "HSE06 relaxation in our DFT code, 3 runs (551 atoms): 999 to 1,559 s each on 60 vCPUs (AMD EPYC, Intel Xeon)."]}